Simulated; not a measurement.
{"formula": "NbB", "space_group": "Cmcm", "property": "relaxed structure and ground state", "method": {"name": "r²SCAN", "program": "VASP 6.6.1", "in_general": "The crystal is relaxed with density functional theory in VASP, a plane-wave PAW code, using r²SCAN, a meta-GGA functional, with spin. DFT starts from a learned potential's guess (PET-MAD or PET-OMat) where that lies near the starting structure, and from the starting structure too where the guess goes far. A few collinear magnetic orders are tried wherever a moment survives, and the relaxation keeps the starting symmetry unless such an order lowers it. All this is at 0 K, for perfectly ordered crystals, without zero-point energy, spin–orbit coupling, a Hubbard U or long-range dispersion forces. VASP gives the energies, forces and stresses, and our own optimiser moves the atoms and the cell, with the stress corrected for the finite cutoff."}, "values": {"volume_Å3_per_atom": 11.42, "density_g_per_cm3": 7.54, "formation_energy_eV_per_atom": -0.856, "cohesive_energy_eV_per_atom": 7.14, "band_gap_eV": 0.0, "magnetic_order": "none"}, "structure": {"cell": {"a": 3.3, "b": 8.744, "c": 3.167}, "sites": [["Nb", "4c", 0, 0.1452, 0.25], ["B", "4c", 0, 0.4415, 0.25]], "relaxed_in": "r²SCAN", "starting_structure": "a measured one from the Crystallography Open Database", "before_relaxation": {"space_group": "Cmcm", "cell": {"a": 3.298, "b": 8.724, "c": 3.166}, "sites": [["Nb", "4c", 0, 0.146, 0.25], ["B", "4c", 0, 0.444, 0.25]]}}, "measured": ["Measured at an unlisted temperature: a = 3.298 Å, b = 8.724 Å and c = 3.166 Å (Acta Chemica Scandinavica, 1950; COD 1511254). The relaxed volume is 0.3% larger. In the measured cell, the relaxed fractional coordinates put every atom within 0.03 Å of its measured place."], "notes_on_the_results": {"notes": ["Relaxed NbB: space group Cmcm, 4 atoms in the primitive cell, 11.42 Å³ per atom, 7.54 g/cm³", "Neighbours: Nb has 7 B (4 at 2.41, 2 at 2.43 and 1 at 2.59 Å) and 10 Nb at 2.93 to 3.30 Å. B has 2 B at 1.88 Å (114° apart) and 7 Nb (4 at 2.41, 2 at 2.43 and 1 at 2.59 Å).", "Formation energy: −0.856 eV per atom, from bcc Nb (space group Im-3m) and α-rhombohedral B (space group R-3m).", "Magnetism: no moments. No lower state came from starting with parallel spins.", "Band gap (r²SCAN): none, so it is a metal. Its electrons could fill whole bands, but these overlap the next by at least 1.82 eV. The density of states at the Fermi level, averaged over about 0.1 eV, is 0.23 per eV per atom."]}, "run_times": {"this_calculation": ["VASP, r²SCAN single point, 3 runs (4 atoms, light settings): from 31 s (480 k-points) to 67 s (480 k-points, spin-polarised) on 4 vCPUs (Intel Xeon), summing to 2.2 min.", "The learned potential PET-OMat, finite-difference Hessian to precondition DFT's relaxation, 2 runs (4 atoms): 5 s each on 4 vCPUs (AMD EPYC).", "VASP, r²SCAN relaxation (4 atoms, 400 k-points, 2 steps): 55 s on 4 vCPUs (Intel Xeon).", "VASP, r²SCAN relaxation (4 atoms, 2,304 k-points, 3 steps): 2.8 min on 16 vCPUs (AMD EPYC).", "VASP, r²SCAN single point with band energies (4 atoms, 900 k-points, bands at 375 k-points): 99 s on 4 vCPUs (Intel Xeon).", "Together these used 64 vCPU-minutes."]}}